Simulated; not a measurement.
{"formula": "Zr2FePtSb2", "space_group": "I-42d", "property": "Seebeck coefficient against doping and temperature", "of": {"carriers": "electrons"}, "method": {"name": "Boltzmann equation at a constant relaxation time, on r²SCAN's bands with spin–orbit coupling", "program": "The DFT code and BoltzTraP2 26.3.1", "known_error": "In our only tests with gaps over 1 eV in r²SCAN, on three oxides and TiCoSb, whose gaps reach 2.2 eV, it fell short of all 14 measured coefficients, typically by a third."}, "notes": ["BoltzTraP2 interpolated the bands from 124 k-points that symmetry leaves distinct, and misses further points near the edges by about 2 meV.", "In an intermetallic compound of a transition metal, HSE06 can make the gap far too wide.", "Each mass is that of one parabolic band with as many electrons and the same conductivity or Seebeck coefficient. Those are of the electrons alone, and count the undoped crystal's own among them.", "The values without an axis are for grains of all orientations side by side.", "While one sign of carrier conducts, the coefficient depends on how the relaxation time changes with energy, and not on its length. The second set of values has scattering in proportion to the density of states, which in doped crystals missed measurements by more, nearly always falling short, and sometimes had the wrong sign.", "Doping only moves the Fermi level in the static crystal's bands, which is crude at 10²¹ per cm³. Phonon drag and polarons are left out, and whether the crystal can be so doped or so heated isn't calculated.", "The remaining notes are on the crystal's structure and ground state.", "The gap in r²SCAN is typically 20 to 30% too narrow, by our tests."], "caution": "Some of these results are doubtful; see the notes after them.", "structure": {"cell": {"a": 6.256, "c": 12.384}, "sites": [["Zr", "8d", 0.2398, 0.25, 0.125], ["Fe", "4a", 0, 0, 0], ["Pt", "4b", 0, 0, 0.5], ["Sb", "8d", 0.7682, 0.25, 0.125]], "relaxed_in": "r²SCAN", "starting_structure": "a calculated one from the Open Quantum Materials Database"}, "values": {"net_doping_per_cm3": [1e+18, 1e+19, 1e+20, 1e+21], "seebeck_coefficient_microvolt_per_K": {"300 K": [-676, -478, -284, -116], "600 K": [-775, -577, -380, -194], "900 K": [-467, -621, -431, -238]}, "seebeck_coefficient_with_scattering_by_density_of_states_microvolt_per_K": {"300 K": [-611, -414, -224, -80], "600 K": [-719, -521, -326, -151], "900 K": [-473, -574, -383, -197]}, "seebeck_coefficient_by_axis_microvolt_per_K": {"a": {"300 K": [-682, -484, -290, -123], "600 K": [-782, -584, -387, -200], "900 K": [-395, -624, -435, -241]}, "c": {"300 K": [-665, -467, -271, -98], "600 K": [-757, -559, -362, -180], "900 K": [-723, -614, -418, -228]}}, "conductivity_over_relaxation_time_1e18_per_ohm_m_s": {"300 K": [0.013, 0.13, 1.3, 12], "600 K": [0.012, 0.12, 1.2, 12], "900 K": [0.019, 0.12, 1.2, 12]}, "conductivity_over_relaxation_time_by_axis_1e18_per_ohm_m_s": {"a": {"300 K": [0.013, 0.13, 1.3, 13], "600 K": [0.013, 0.13, 1.3, 13], "900 K": [0.023, 0.14, 1.4, 14]}, "c": {"300 K": [0.012, 0.12, 1.2, 10], "600 K": [0.011, 0.11, 1.0, 9.7], "900 K": [0.013, 0.097, 0.96, 9.3]}}, "undoped_seebeck_coefficient_microvolt_per_K": {"600 K": 109, "900 K": 32}, "undoped_seebeck_coefficient_with_scattering_by_density_of_states_microvolt_per_K": {"600 K": 34, "900 K": -28}, "undoped_seebeck_coefficient_by_axis_microvolt_per_K": {"a": {"600 K": 277, "900 K": 141}, "c": {"600 K": -828, "900 K": -585}}, "undoped_conductivity_over_relaxation_time_1e18_per_ohm_m_s": {"600 K": 0.00018, "900 K": 0.015}, "undoped_conductivity_over_relaxation_time_by_axis_1e18_per_ohm_m_s": {"a": {"600 K": 0.00023, "900 K": 0.02}, "c": {"600 K": 8.3e-05, "900 K": 0.0069}}, "undoped_carriers_of_each_sign_per_cm3": {"600 K": 6800000000000000.0, "900 K": 6.1e+17}, "fermi_level_above_the_conduction_band_bottom_eV": {"300 K": [-0.13, -0.07, -0.01, 0.08], "600 K": [-0.33, -0.21, -0.09, 0.05], "900 K": [-0.53, -0.37, -0.19, 0.01]}, "conductivity_mass_in_electron_masses": {"300 K": [2.2, 2.2, 2.2, 2.3], "600 K": [2.3, 2.3, 2.3, 2.3], "900 K": [2.3, 2.3, 2.3, 2.3]}, "seebeck_mass_in_electron_masses": {"300 K": [4.1, 4.1, 4.2, 4.3], "600 K": [4.4, 4.4, 4.4, 4.6], "900 K": [4.4, 4.4, 4.4, 4.4]}, "highest_power_factor_over_relaxation_time_1e10_W_per_m_K2_s": {"300 K": 16, "600 K": 46, "900 K": 69}, "doping_at_that_power_factor_per_cm3": {"300 K": 8e+20, "600 K": 1e+21, "900 K": 1e+21}, "seebeck_coefficient_at_that_power_factor_microvolt_per_K": {"300 K": -132, "600 K": -194, "900 K": -238}, "gap_of_these_bands_eV": 1.18}, "ground_state": {"method": "r²SCAN", "program": "dft", "energy_above_hull_meV_per_atom": 0, "magnetic_order": "none"}, "notes_on_the_results": {"notes": ["The undoped crystal's own electrons and holes change the coefficient by 10 μV/K or more up to 10¹⁸ per cm³ at 900 K, and the second set's often at heavier doping and lower temperature too. Those values hang on the gap, and on giving electrons and holes the same relaxation time. HSE06 gives these bands a gap of 1.54 eV.", "The bands have a gap of 1.18 eV, against a gap of 1.20 eV without spin–orbit coupling.", "Within 0.3 eV of their bottom, the conduction bands have minima at the zone-boundary point k = (0, 0, 1) (one valley, shared by 2 bands), at Γ (one valley, 0.03 eV higher), at a point near k = (0, 0, 0.72) (2 valleys, 0.13 eV higher), at the zone-boundary point k = (0, 0, 1) (one valley, 0.20 eV higher) and further off at other points. Here k is in the reciprocal axes of the conventional cell. Valleys with a barrier of under 15 meV between them count as one.", "The undoped values hang on the gap, and the coefficient above all on the assumption that electrons and holes have the same relaxation time. At 900 K the two sets disagree even in its sign, so the bands alone don't settle it. At 600 K they hold only for a perfect crystal, since a real one's defects can outnumber so few carriers. At 600 K the coefficient can be tens of μV/K off, since the sums count no state over 18 kT from the Fermi level. At 300 K the gap is too wide for the sums to give them.", "The highest power factor is sought among the dopings of 10¹⁷ to 10²¹ per cm³ that give the coefficient the carriers' own sign, and leave the Fermi level within 0.5 eV of the gap. At 600 and 900 K it is still rising at one of those limits."]}, "run_times": {"this_property": ["r²SCAN+SOC single point with band energies, 3 runs (12 atoms, 36 k-points): from 16 s (bands at 12 k-points) to 57 s (bands at 128 k-points) on 16 vCPUs, summing to 98 s.", "BoltzTraP2, band interpolation and Boltzmann transport (12 atoms, 40 bands, 124 irreducible k-points): 13 s on 4 vCPUs (Intel Xeon).", "BoltzTraP2, band interpolation and search for valleys (12 atoms, 40 bands, 124 irreducible k-points): 4 s on 4 vCPUs (Intel Xeon).", "Together these used 27 vCPU-minutes."]}}